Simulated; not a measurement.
{"formula": "La3Se4", "space_group": "I-43d", "property": "relaxed structure and ground state", "method": {"name": "LAK", "program": "VASP 6.6.1", "in_general": "The crystal is relaxed with density functional theory in VASP, a plane-wave PAW code, using LAK, a meta-GGA functional, with spin. DFT starts from a learned potential's guess (PET-MAD or PET-OMat) where that lies near the starting structure, and from the starting structure too where the guess goes far. A few collinear magnetic orders are tried wherever a moment survives, and the relaxation keeps the starting symmetry unless such an order lowers it. All this is at 0 K, for perfectly ordered crystals, without zero-point energy, spin–orbit coupling, a Hubbard U or long-range dispersion forces. VASP gives the energies, forces and stresses, and our own optimiser moves the atoms and the cell, with the stress corrected for the finite cutoff.", "caveats": ["The ground state's runs didn't search the filling of the open d or f shell, so a state of lower energy, perhaps with a gap, may have been missed."]}, "values": {"volume_Å3_per_atom": 28.34, "density_g_per_cm3": 6.13, "formation_energy_eV_per_atom": -2.166, "band_gap_eV": 0.0, "magnetic_order": "ferromagnetic", "net_spin_moment_μB_per_formula_unit": 0.7, "largest_atomic_spin_moment_μB": 0.11}, "structure": {"cell": {"a": 9.258}, "sites": [["La", "12a", 0.375, 0, 0.25], ["Se", "16c", 0.0723, 0.0723, 0.0723]], "relaxed_in": "LAK", "starting_structure": "a measured one from the Crystallography Open Database", "before_relaxation": {"space_group": "I-43d", "cell": {"a": 9.06}, "sites": [["La", "12a", 0.375, 0, 0.25], ["Se", "16c", 0.075, 0.075, 0.075]]}}, "measured": ["Measured at an unlisted temperature: a = 9.060 Å (Solid Compound of Transition Elements, Int. Conference Stuttgart 1979, page 114, 1973; COD 1537932). The relaxed volume is 6.7% larger. In the measured cell, the relaxed fractional coordinates put every atom within 0.05 Å of its measured place."], "notes_on_the_results": {"notes": ["Relaxed La₃Se₄: space group I-43d, 14 atoms in the primitive cell, 28.34 Å³ per atom, 6.13 g/cm³", "Neighbours: La has 8 Se (4 at 3.10 and 4 at 3.32 Å). Se has 6 La (3 at 3.10 and 3 at 3.32 Å).", "Formation energy: −2.166 eV per atom, from double hcp La (space group P6_3/mmc, antiferromagnetic in LAK, unlike the real metal) and trigonal Se (space group P3_121).", "Magnetism: undecided, since the lowest states are too close to rank with confidence. One has no moments, and the results here are for another, which is ferromagnetic, with a net moment of 0.70 μB per formula unit (μ₀M = 0.041 T). The pairs that Se bridges at over 140° are La–Se–La at 6.34 Å (162°). The moments within atomic spheres, whose radii are about 0.4 of each atom's shortest bond and so grow with it, are La 0.11 μB. DFT often gives a metal weak moments that the real one lacks, so these may not be real.", "This is the lowest state found from two collinear starts. On the structure relaxed from parallel spins, rougher runs with fewer k-points give the states these energies in meV per La: parallel, −4.2; no moments, 0. With the full k-points, and relaxed only where that promised a gain, the best other state lies 2.3 meV per La higher.", "Band gap (LAK): none, so it is a metal. The density of states at the Fermi level, averaged over about 0.1 eV, is 0.79 per eV per atom. Its spin polarisation is 45%, in favour of the majority spin."]}, "run_times": {"this_calculation": ["VASP, LAK single point, 5 runs (14 atoms): from 4.0 min (4×4×4 k-mesh, light settings) to 17 min (5×5×5 k-mesh, spin-polarised) on 4 vCPUs (AMD EPYC), summing to 56 min.", "The learned potential PET-OMat, finite-difference Hessian to precondition DFT's relaxation (14 atoms): 7 s on 4 vCPUs (Intel Xeon).", "VASP, LAK relaxation (14 atoms, 4×4×4 k-mesh, 4 steps): 5.9 min on 16 vCPUs (AMD EPYC).", "VASP, LAK single point with band energies (14 atoms, 5×5×5 k-mesh, bands at 32 k-points, spin-polarised): 14 min on 16 vCPUs (AMD EPYC).", "Together these used 9.1 vCPU-hours."]}}